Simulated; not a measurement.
{"formula": "VF3·2H2O", "space_group": "P2_1/c", "property": "band gap", "method": {"name": "HSE06, without phonons or spin–orbit coupling", "program": "dft", "known_error": "In our tests on seven magnetic oxides of Ti or V, HSE06's gap was 0.9 to 2.2 eV wider than the measured one."}, "notes": ["Excitations within a partly filled d shell can absorb light far below this gap.", "Coordinates of k are in the reciprocal axes of the conventional cell.", "The remaining notes are on the crystal's structure and ground state.", "r²SCAN+U+rVV10 can choose the wrong magnetic order, or give one to a crystal that really has none."], "values": {"band_gap_eV": 3.59, "gap_type": "indirect, but nearly direct", "valence_top_at": "zone-boundary point k = (0, 0, 0.5)", "conduction_bottom_at": "Γ", "least_direct_gap_eV": 3.6, "least_direct_gap_at": "Γ", "sizes_of_the_largest_moments_within_atomic_spheres_μB": {"V": 1.51}}, "structure": {"cell": {"a": 5.398, "b": 9.81, "c": 7.161, "beta": 107.98}, "sites": [["V", "2a", 0, 0, 0], ["V", "2d", 0.5, 0, 0.5], ["O", "4e", 0.1265, 0.1634, 0.875], ["O", "4e", 0.2464, 0.6293, 0.0699], ["H", "4e", 0.2238, 0.148, 0.7812], ["H", "4e", 0.2265, 0.2318, 0.9684], ["H", "4e", 0.2464, 0.7241, 0.0246], ["H", "4e", 0.2485, 0.6326, 0.2075], ["F", "4e", 0.244, 0.6183, 0.4401], ["F", "4e", 0.2445, 0.0478, 0.2512], ["F", "4e", 0.3854, 0.1483, 0.6231]], "relaxed_in": "r²SCAN+U+rVV10 (U = 1 eV on V)", "starting_structure": "a measured one from the Crystallography Open Database"}, "ground_state": {"method": "r²SCAN+U+rVV10", "program": "dft", "energy_above_hull_meV_per_atom": 0, "band_gap_eV": 1.76, "magnetic_order": "antiferromagnetic"}, "notes_on_the_results": {"notes": ["The remaining notes are on the crystal's structure and ground state.", "Its volume ends 5% smaller than in the measured structure from which it began. The calculation leaves out thermal and zero-point expansion."]}, "run_times": {"this_property": ["HSE06 single point with band energies (40 atoms, 24 k-points, bands at 6 k-points, spin-polarised): 2.4 min on 16 vCPUs (AMD EPYC)."]}}